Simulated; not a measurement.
{"formula": "Ba7Sb3O2", "space_group": "I4/mmm", "property": "Mössbauer parameters", "of": {"nucleus": "121Sb"}, "method": {"name": "r²SCAN+rVV10", "program": "dft", "known_error": "In our tests its isomer shifts missed 16 measured ones by 0.5 mm/s on average, and its quadrupole couplings missed 83 measured ones of various elements, three of them Sb's, by 10% in the median."}, "notes": ["The parameters are for atoms at rest. Velocities are for the γ ray of 37.13 keV. The coupling is eQVzz, for the ground level's tabulated quadrupole moment Q of −543 mb (Stone, IAEA, INDC(NDS)-0833, 2021). A site's number counts its element's sites in the structure's order.", "The isomer shift is against InSb, from the density at the nucleus by a straight line that is fitted to the measured shifts of 16 sites. In our tests that line put InSb itself at +0.47 mm/s, and not at zero. How well it ranks similar crystals hasn't been tested.", "Spin–orbit coupling is left out, which can move the gradients at and beside Sb. In our tests it moved some heavy elements' by next to nothing, and Bi's in Bi₂Se₃ by over half."], "caution": "Some of these results are doubtful; see the notes after them.", "structure": {"cell": {"a": 5.317, "c": 28.766}, "sites": [["Ba", "2a", 0, 0, 0], ["Ba", "4e", 0, 0, 0.2005], ["Ba", "8g", 0, 0.5, 0.0954], ["Sb", "2b", 0, 0, 0.5], ["Sb", "4e", 0, 0, 0.3214], ["O", "4e", 0, 0, 0.0945]], "relaxed_in": "r²SCAN+rVV10", "starting_structure": "a calculated one from the Alexandria database"}, "values": {"sites": {"Sb1": {"isomer_shift_mm_per_s": 1.29, "quadrupole_coupling_mm_per_s": 0.63, "Vzz_1e21_V_per_m2": -1.44, "asymmetry": 0, "Vzz_axis": "along c"}, "Sb2": {"isomer_shift_mm_per_s": 1.26, "quadrupole_coupling_mm_per_s": 2.54, "Vzz_1e21_V_per_m2": -5.79, "asymmetry": 0, "Vzz_axis": "along c (towards a neighbouring Ba)"}}, "mean_isomer_shift_mm_per_s": 1.27}, "ground_state": {"method": "r²SCAN+rVV10", "program": "dft", "energy_above_hull_meV_per_atom": 17, "magnetic_order": "none"}, "notes_on_the_results": {"notes": ["At Sb1, a coarser mesh of k-points changes the quadrupole coupling by 0.06 mm/s.", "By Löwdin's projections, Sb1's valence shell holds 1.53 s and 3.88 p electrons, of which the p orbital along the axis of Vzz holds 1.30 electrons, and the two across it 1.29 each on average; Sb2's valence shell holds 1.52 s and 3.98 p electrons, of which the p orbital along the axis of Vzz holds 1.34 electrons, and the two across it 1.32 each on average. These counts move charge from anions to cations, so they compare only between sites with like neighbours, and to about 0.03 electron. In our tests an imbalance of under 0.2 electron followed the gradient poorly. In a few test crystals an s electron was worth about −19 mm/s of shift, and a p electron +1."]}, "run_times": {"this_property": ["r²SCAN+rVV10 single point with electric field gradients, 2 runs (12 atoms): 14 s (256 k-points) and 18 s (576 k-points) on 16 vCPUs (AMD EPYC).", "r²SCAN+rVV10 single point (12 atoms, 256 k-points): 17 s on 16 vCPUs (AMD EPYC).", "Together these used 13 vCPU-minutes."]}}